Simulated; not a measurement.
{"formula": "NpZn3P3", "space_group": "P6_3/mmc", "property": "relaxed structure and formation energy", "method": {"name": "r²SCAN", "program": "dft", "known_error": "On compounds of Pa to Cm in our tests, with or without rVV10, it missed over 50 measured formation enthalpies by 0.07 to 0.08 eV per atom and 147 volumes by 2.2% on average."}, "notes": ["A learned potential took the relaxation's first steps, and DFT finished it. No distortion of lower symmetry was looked for, except any that an order of spins or orbitals brings, so the crystal may be unstable against one.", "The values with spin–orbit coupling rest on a further run, with no atom moved and the spins started along c. All the others leave it out. With Pa to Cm we haven't tested the coupling's effect on the formation energy against measurement, and it can differ much between functionals and between programs.", "The hull is built from a list of measured and predicted phases of these elements, in the same method. Most of those were relaxed by a learned potential and then loosely by DFT, which in a few left the potential's cell as it was.", "In our tests the cohesive energies of Th to Cm missed by up to 1 eV per atom.", "The states at the Fermi level are averaged over about 0.1 eV.", "A label such as Zn1 counts that element's sites, in the structure's order.", "Our list of phases has no other structure of this formula, so none was compared.", "A partly filled 5f shell has several states in r²SCAN, and a calculation can end in one that is up to 0.1 eV per atom above the lowest, with another gap and another ranking of the magnetic orders. In our tests, r²SCAN's volumes for metals with moments on uranium, plutonium or americium ran from 6% too small to 15% too large.", "The moments on neptunium are the spins alone, without the orbital moment, which opposes the spin and is usually as large or larger. The real moments on neptunium, and their order, may be quite different, and in many such metals they vanish.", "Neptunium has no stable isotope, so this crystal is radioactive.", "r²SCAN can give a metal moments that are too large, or that the real one lacks, and can choose the wrong order."], "caution": "Some of these results are doubtful; see the notes after them.", "structure": {"cell": {"a": 4, "c": 19.756}, "sites": [["Np", "2a", 0, 0, 0], ["Zn", "2c", "1/3", "2/3", 0.25], ["Zn", "4f", "1/3", "2/3", 0.6288], ["P", "2d", "1/3", "2/3", 0.75], ["P", "4f", "1/3", "2/3", 0.0859]], "relaxed_in": "r²SCAN", "before_relaxation": {"source": "a guess, made by putting other elements into another crystal's structure, and relaxing or resizing it with learned potentials", "space_group": "P6_3/mmc", "cell": {"a": 4.012, "c": 19.618}, "sites": [["Np", "2a", 0, 0, 0], ["Zn", "2c", "1/3", "2/3", 0.25], ["Zn", "4f", "1/3", "2/3", 0.629], ["P", "2d", "1/3", "2/3", 0.75], ["P", "4f", "1/3", "2/3", 0.0853]]}}, "values": {"formation_energy_eV_per_atom": -0.682, "energy_above_hull_meV_per_atom": 0, "cohesive_energy_eV_per_atom": 3.39, "band_gap_eV": 0.0, "states_at_fermi_level_per_eV_per_atom": 0.07, "unenhanced_sommerfeld_coefficient_mJ_per_K2_per_mol_of_atoms": 0.16, "density_g_per_cm3": 6.38, "volume_Å3_per_atom": 19.55, "magnetic_order": "ferromagnetic", "kind_of_order_is_decided_in_this_method": false, "net_moment_μB_per_formula_unit": 4.0, "formation_energy_with_spin_orbit_eV_per_atom": -0.66, "band_gap_with_spin_orbit_eV": 0.0, "states_at_fermi_level_with_spin_orbit_per_eV_per_atom": 0.08, "dimensions_of_bonding": 3, "is_polar": false, "nearest_neighbours_Å": {"Zn–P": 2.31, "Np–P": 2.87}, "neighbours": {"Np": "6 P at 2.87 Å [NpP₆ octahedron]", "Zn1": "3 P at 2.31 Å [ZnP₃ trigonal plane]", "Zn2": "4 P (1 at 2.39 and 3 at 2.46 Å) [ZnP₄ tetrahedron]", "P1": "5 Zn (3 at 2.31 and 2 at 2.39 Å)", "P2": "3 Zn at 2.46 Å and 3 Np at 2.87 Å"}, "shortest_distances_of_other_pairs_Å": {"Zn–Zn": 3.33, "Np–Zn": 3.44, "Np–Np": 4.0}, "lowest_mixture_of_other_formulas": [{"formula": "Zn3P2", "space_group": "P4_2/nmc", "share_of_atoms": 0.714, "formation_energy_eV_per_atom": -0.277, "structure_is_from": "the Materials Project"}, {"formula": "NpP", "space_group": "Fm-3m", "share_of_atoms": 0.286, "formation_energy_eV_per_atom": -1.476, "structure_is_from": "the Materials Project"}], "energy_above_that_mixture_meV_per_atom": -63}, "notes_on_the_results": {"notes": ["Through its 6 P, Np shares edges with 6 Np and 6 Zn, and corners with 6 Zn. Through its 3 P, Zn1 shares corners with 12 Zn (Zn–P–Zn 90 to 120°). Through its 4 P, Zn2 shares edges with 3 Np, and corners with 3 Np and 10 Zn (Zn–P–Zn 90 to 180°).", "The formation energy is relative to α-Np, hcp Zn and black P (measured enthalpies usually start from red P or else from white P, which lies higher).", "The relaxed crystal is itself among the listed phases, one built by analogy with a form of CeZn₃P₃.", "The magnetic order is undecided, since the lowest states are too close to rank with confidence.", "It has no gap, as the valence and conduction bands overlap, by at least 0.52 eV. DFT can miss strong correlation in the 5f bands of neptunium, so the real states at the Fermi level may be quite different.", "With spin–orbit coupling it has no gap, as the valence and conduction bands, of both spins together, overlap by at least 0.65 eV. Without it there is none, as they overlap by at least 0.52 eV. The two overlaps come from different k-points, so a change in them needn't all be the coupling's."]}, "run_times": {"relaxation_and_ground_state": ["The learned potential PET-OMat, first guess at the structure, which DFT may not use (14 atoms): 11 s on 4 vCPUs (AMD EPYC).", "r²SCAN single point, 2 runs (14 atoms, spin-polarised): 42 s (72 k-points) and 48 s (200 k-points, light settings) on 4 vCPUs (AMD EPYC).", "r²SCAN single point, 12 runs (spin-polarised): from 15 s (14 atoms, 200 k-points, light settings) to 4.1 min (56 atoms, 72 k-points, light settings) on 16 vCPUs (AMD EPYC), summing to 15 min.", "r²SCAN relaxation (14 atoms, 200 k-points, spin-polarised, 6 steps): 78 s on 16 vCPUs (AMD EPYC).", "r²SCAN single point with band energies, 3 runs (14 atoms, 588 k-points, spin-polarised): from 40 s (bands at 8 k-points) to 74 s (bands at 288 k-points) on 16 vCPUs (AMD EPYC), summing to 2.9 min.", "r²SCAN single point with density of states (14 atoms, 128 k-points, 1,024-point k-mesh for the density of states, spin-polarised): 20 s on 16 vCPUs (AMD EPYC).", "r²SCAN+SOC single point with density of states (14 atoms, 128 k-points, 1,024-point k-mesh for the density of states): 3.5 min on 16 vCPUs (AMD EPYC).", "r²SCAN+SOC single point with band energies (14 atoms, 128 k-points, bands at 15 k-points): 5.9 min on 16 vCPUs (Intel Xeon).", "Together these used 7.9 vCPU-hours."]}}